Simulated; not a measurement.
{"formula": "PbSn3Se4", "space_group": "Cmmm", "property": "Bader charges", "method": {"name": "r²SCAN+rVV10, with Bader's analysis of the density", "program": "our DFT code", "known_error": "In our tests on over 100 crystals, our DFT code's and VASP's mean charges of an element differed by 0.01 e in the median, and by about 0.3 e at most, in perchlorates, where our DFT code's match a calculation with all the electrons."}, "notes": ["A Bader charge is not an oxidation state: in a salt it's usually smaller, and in an alloy it also counts how the atoms share the space.", "Our own script averages the atoms' charges, and gives any maximum of the density on a bond between two like atoms of a non-metal or metalloid to those atoms.", "Electrons between the atoms, as in an electride, count as an atom's unless the density has a maximum there.", "The values leave out spin–orbit coupling.", "The remaining notes are on the crystal's structure and ground state.", "The ground state's two gaps alone don't show whether spin–orbit coupling has inverted the bands."], "caution": "The crystal's structure or ground state is in some doubt; see the notes after the results.", "values": {"mean_charges_e": {"Pb": 0.91, "Sn": 0.92, "Se": -0.92}, "mean_basin_volumes_Å3": {"Pb": 25.3, "Sn": 23.7, "Se": 30.6}}, "structure": {"cell": {"a": 8.525, "b": 12.052, "c": 4.259}, "sites": [["Pb", "2a", 0, 0, 0], ["Sn", "2b", 0.5, 0, 0], ["Sn", "4f", 0.25, 0.25, 0.5], ["Se", "4h", 0.2554, 0, 0.5], ["Se", "4i", 0, 0.2527, 0]], "relaxed_in": "r²SCAN+rVV10", "starting_structure": "a calculated one from the Alexandria database"}, "ground_state": {"method": "r²SCAN+rVV10", "program": "our DFT code", "energy_above_hull_meV_per_atom": 35, "magnetic_order": "none"}, "notes_on_the_results": {"notes": ["The remaining notes are on the crystal's structure and ground state.", "The ground state's bands, in r²SCAN+rVV10, touch or overlap only slightly, and that functional can close a real gap."]}, "run_times": {"this_property": ["Our DFT code, r²SCAN+rVV10 single point with Bader charges (8 atoms, 384 k-points): 33 s on 4 vCPUs (Intel Xeon)."]}}